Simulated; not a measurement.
{"formula": "Mg4PdCu2", "space_group": "R-3m", "property": "electric field gradients and quadrupole couplings", "method": {"name": "r²SCAN", "program": "dft", "known_error": "In our tests on 74 crystals, 83 quadrupole couplings of various elements lay typically 10% from the measured ones, and within 25% four times in five, though small ones can be far off."}, "caution": "Some of these results are doubtful; see the notes after them.", "structure": {"cell": {"a": 4.423, "c": 21.338}, "sites": [["Mg", "6c", 0, 0, 0.1283], ["Mg", "6c", 0, 0, 0.3796], ["Pd", "3a", 0, 0, 0], ["Cu", "6c", 0, 0, 0.2559]], "relaxed_in": "r²SCAN", "starting_structure": "a calculated one from the Alexandria database"}, "values": {"sites": null}, "ground_state": {"method": "r²SCAN", "program": "dft", "energy_above_hull_meV_per_atom": 75, "magnetic_order": "none"}, "notes_on_the_results": {"notes": ["The gradients are for atoms at rest. Vzz is the tensor's principal value of largest size, in 10²¹ V/m², and η its asymmetry. C_Q is the size of eQVzz/h, for ⁶³Cu, which has spin 3/2 and Q = −220 mb (Stone, IAEA, INDC(NDS)-0833, 2021). A site's number counts its element's sites in the structure's order. None is given as a value, since a gradient at Cu didn't settle.", "The gradient at Cu didn't settle, since its Vzz of about −0.46 changes by 0.13 on a coarser mesh of k-points.", "Vzz at other sites: Mg1 −1.60, Mg2 +1.58, Pd −0.47. Vzz at Pd is unsure, since it changes much with the k-points.", "At another element's site that isn't called unsure, a coarser mesh of k-points may change the gradient by up to a quarter, or by 0.04 × 10²¹ V/m² where it is small."]}, "run_times": {"this_property": ["r²SCAN single point with electric field gradients (7 atoms, 4,000 k-points): 14 s on 16 vCPUs (AMD EPYC).", "r²SCAN single point with electric field gradients (7 atoms, 1,728 k-points): 23 s on 4 vCPUs (AMD EPYC).", "Together these used 5.3 vCPU-minutes."]}}